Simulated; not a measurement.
{"series": "Permittivity and gap: perovskite CaTiO₃ with n times 1 Ba for Ca and 1 Zr for Ti, with its cations in a quasi-random order, stress-free", "what_changes": "the share", "about": "These values are gathered from the members' own records, and the series may have further members that aren't given here. A pair of members is compared in the methods that have both. The methods disagree on it if two put it in opposite orders, each by more than any stated margin, and it's otherwise too close to tell if one is within that margin. Signs are counted likewise. A percentage is null where the mean size is within the margin. Agreement between methods doesn't show that they're right.", "quantities": [{"quantity": "1000 over the mean static permittivity", "methods_and_checks": [{"for": ["n = 0"], "about": "DFT in VASP at 0 K, in small ordered cells, from structures that the learned potential PET-MAD proposed. Each functional has its own relaxations. A ferroelectric cell's permittivity is that of one frozen domain. So a dopant or strain that makes it more polar can lower it here, and yet raise it at room temperature, by bringing the Curie point nearer. No such permittivity has a check against measurements. Of the checks against measurements that bear on such cells, r²SCAN+rVV10 passed 2 and missed 2, as the members' records say. Undoped CaTiO₃'s permittivity in r²SCAN+rVV10 is about 290 to 590 along its axes, against a measured 170 at room temperature (quoted by Železný and others)."}, {"for": ["n = 1 in 8 formula units, Ca₇BaTi₇ZrO₂₄", "n = 2 in 8 formula units, Ca₆Ba₂Ti₆Zr₂O₂₄", "n = 4 in 8 formula units, Ca₄Ba₄Ti₄Zr₄O₂₄"], "about": "DFT in VASP at 0 K, in small ordered cells, from structures that the learned potential PET-MAD proposed. Each functional has its own relaxations. A ferroelectric cell's permittivity is that of one frozen domain. So a dopant or strain that makes it more polar can lower it here, and yet raise it at room temperature, by bringing the Curie point nearer. No such permittivity has a check against measurements. Of the checks against measurements that bear on such cells, r²SCAN+rVV10 passed 2 and missed 3, as the members' records say. It missed the check of changes with doping and alloying. A doped cell is one arrangement in one shape of cell, either of which can decide the sign of a change. Undoped CaTiO₃'s permittivity in r²SCAN+rVV10 is about 290 to 590 along its axes, against a measured 170 at room temperature (quoted by Železný and others)."}, {"for": ["n = 6 in 8 formula units, Ca₂Ba₆Ti₂Zr₆O₂₄"], "about": "DFT in VASP at 0 K, in small ordered cells, from structures that the learned potential PET-MAD proposed. Each functional has its own relaxations. A ferroelectric cell's permittivity is that of one frozen domain. So a dopant or strain that makes it more polar can lower it here, and yet raise it at room temperature, by bringing the Curie point nearer. No such permittivity has a check against measurements. Of the checks against measurements that bear on such cells, r²SCAN+rVV10 passed 2 and missed 1, as the members' records say. It missed the check of changes with doping and alloying. A doped cell is one arrangement in one shape of cell, either of which can decide the sign of a change. Undoped CaTiO₃'s permittivity in r²SCAN+rVV10 is about 290 to 590 along its axes, against a measured 170 at room temperature (quoted by Železný and others)."}], "members": [{"member": "n = 0", "note": "In PBEsol a direction is too flat to resolve, so the value may be as low as 0. Its own record lists a doubt.", "r²SCAN+rVV10": 2.0, "PBEsol": 0.2, "LDA": 5.2}, {"member": "n = 1 in 8 formula units, Ca₇BaTi₇ZrO₂₄", "note": "Its own record lists a doubt."}, {"member": "n = 2 in 8 formula units, Ca₆Ba₂Ti₆Zr₂O₂₄", "note": "As the cell repeats, its added Ba and Zr atoms form endless rows of sites under 4 Å apart. Its own record lists a doubt."}, {"member": "n = 4 in 8 formula units, Ca₄Ba₄Ti₄Zr₄O₂₄", "note": "As the cell repeats, its added Ba and Zr atoms form an endless network of sites under 4 Å apart. Its own record lists a doubt."}, {"member": "n = 6 in 8 formula units, Ca₂Ba₆Ti₂Zr₆O₂₄", "note": "As the cell repeats, its remaining Ca and Ti atoms form endless rows of sites under 4 Å apart. Its own record lists a doubt."}]}, {"quantity": "the permittivity between fields of ±1 MV/cm along the most polarisable axis", "methods_and_checks": [{"for": ["n = 0"], "about": "DFT in VASP at 0 K, in small ordered cells, from structures that the learned potential PET-MAD proposed. Each functional has its own relaxations. Of the checks against measurements that bear on such cells, r²SCAN+rVV10 passed none and missed 1, as the members' records say."}, {"for": ["n = 1 in 8 formula units, Ca₇BaTi₇ZrO₂₄", "n = 2 in 8 formula units, Ca₆Ba₂Ti₆Zr₂O₂₄", "n = 4 in 8 formula units, Ca₄Ba₄Ti₄Zr₄O₂₄"], "about": "DFT in VASP at 0 K, in small ordered cells, from structures that the learned potential PET-MAD proposed. Each functional has its own relaxations. Of the checks against measurements that bear on such cells, r²SCAN+rVV10 passed none and missed 1, as the members' records say. A doped cell is one arrangement in one shape of cell, either of which can decide the sign of a change."}, {"for": ["n = 6 in 8 formula units, Ca₂Ba₆Ti₂Zr₆O₂₄"], "about": "DFT in VASP at 0 K, in small ordered cells, from structures that the learned potential PET-MAD proposed. Each functional has its own relaxations. For such cells it has no check against measurements. A doped cell is one arrangement in one shape of cell, either of which can decide the sign of a change."}], "members": [{"member": "n = 0", "note": "Its own record lists a doubt.", "r²SCAN+rVV10": 191.0, "PBEsol": 208.0, "LDA": 149.0}, {"member": "n = 1 in 8 formula units, Ca₇BaTi₇ZrO₂₄", "note": "Its own record lists a doubt."}, {"member": "n = 2 in 8 formula units, Ca₆Ba₂Ti₆Zr₂O₂₄", "note": "As the cell repeats, its added Ba and Zr atoms form endless rows of sites under 4 Å apart. Its own record lists a doubt."}, {"member": "n = 4 in 8 formula units, Ca₄Ba₄Ti₄Zr₄O₂₄", "note": "As the cell repeats, its added Ba and Zr atoms form an endless network of sites under 4 Å apart. The field switches it in r²SCAN+rVV10 and PBEsol. Its own record lists a doubt."}, {"member": "n = 6 in 8 formula units, Ca₂Ba₆Ti₂Zr₆O₂₄", "note": "As the cell repeats, its remaining Ca and Ti atoms form endless rows of sites under 4 Å apart. Its own record lists a doubt."}]}, {"quantity": "the gap, in eV", "methods_and_checks": [{"for": ["n = 0"], "about": "DFT in VASP at 0 K, in small ordered cells, from structures that the learned potential PET-MAD proposed. Each functional has its own relaxations, but for the hybrids and any G₀W₀, which are on the r²SCAN+rVV10 structures. Of the checks against measurements that bear on such cells, HSE06 passed 1 and missed none, as the members' records say."}, {"for": ["n = 1 in 8 formula units, Ca₇BaTi₇ZrO₂₄", "n = 2 in 8 formula units, Ca₆Ba₂Ti₆Zr₂O₂₄", "n = 4 in 8 formula units, Ca₄Ba₄Ti₄Zr₄O₂₄", "n = 6 in 8 formula units, Ca₂Ba₆Ti₂Zr₆O₂₄"], "about": "DFT in VASP at 0 K, in small ordered cells, from structures that the learned potential PET-MAD proposed. Each functional has its own relaxations, but for the hybrids and any G₀W₀, which are on the r²SCAN+rVV10 structures. Of the checks against measurements that bear on such cells, HSE06 passed 1 and missed none, as the members' records say. A doped cell is one arrangement in one shape of cell, either of which can decide the sign of a change."}], "members": [{"member": "n = 0", "note": "Its own record lists a doubt.", "r²SCAN+rVV10": 2.84, "PBEsol": 2.43, "LDA": 2.42, "HSE06": 3.97, "dielectric-dependent hybrid": 3.86}, {"member": "n = 1 in 8 formula units, Ca₇BaTi₇ZrO₂₄", "note": "Its own record lists a doubt.", "r²SCAN+rVV10": 2.9, "PBEsol": 2.58, "LDA": 2.5, "HSE06": 4.06, "dielectric-dependent hybrid": 4.13}, {"member": "n = 2 in 8 formula units, Ca₆Ba₂Ti₆Zr₂O₂₄", "note": "As the cell repeats, its added Ba and Zr atoms form endless rows of sites under 4 Å apart. Its own record lists a doubt.", "r²SCAN+rVV10": 3.06, "PBEsol": 2.66, "LDA": 2.66, "HSE06": 4.22, "dielectric-dependent hybrid": 4.34}, {"member": "n = 4 in 8 formula units, Ca₄Ba₄Ti₄Zr₄O₂₄", "note": "As the cell repeats, its added Ba and Zr atoms form an endless network of sites under 4 Å apart. Its own record lists a doubt.", "r²SCAN+rVV10": 2.99, "PBEsol": 2.6, "LDA": 2.54, "HSE06": 4.14, "dielectric-dependent hybrid": 4.35}, {"member": "n = 6 in 8 formula units, Ca₂Ba₆Ti₂Zr₆O₂₄", "note": "As the cell repeats, its remaining Ca and Ti atoms form endless rows of sites under 4 Å apart. Its own record lists a doubt.", "r²SCAN+rVV10": 3.36, "PBEsol": 2.93, "LDA": 2.94, "HSE06": 4.48, "dielectric-dependent hybrid": 4.75}], "agreement": {"margin": 0.02, "all methods": {"on_each_member's_sign": {"agree": 5, "disagree": 0}, "on_each_pair's_order": {"agree": 8, "disagree": 0, "too_close_to_tell": 2}}, "PBEsol against r²SCAN+rVV10": {"on_each_member's_sign": {"agree": 5, "disagree": 0}, "on_each_pair's_order": {"agree": 9, "disagree": 0, "too_close_to_tell": 1}, "mean_difference": -0.39, "mean_absolute_difference_as_percent_of_the_mean_size": 12.9, "mean_absolute_difference_in_changes_between_members_as_percent_of_their_mean_size": 20.0}, "LDA against r²SCAN+rVV10": {"on_each_member's_sign": {"agree": 5, "disagree": 0}, "on_each_pair's_order": {"agree": 10, "disagree": 0}, "mean_difference": -0.418, "mean_absolute_difference_as_percent_of_the_mean_size": 13.8, "mean_absolute_difference_in_changes_between_members_as_percent_of_their_mean_size": 10.0}, "HSE06 against r²SCAN+rVV10": {"on_each_member's_sign": {"agree": 5, "disagree": 0}, "on_each_pair's_order": {"agree": 10, "disagree": 0}, "mean_difference": 1.14, "mean_absolute_difference_as_percent_of_the_mean_size": 37.8, "mean_absolute_difference_in_changes_between_members_as_percent_of_their_mean_size": 9.2}, "dielectric-dependent hybrid against r²SCAN+rVV10": {"on_each_member's_sign": {"agree": 5, "disagree": 0}, "on_each_pair's_order": {"agree": 9, "disagree": 0, "too_close_to_tell": 1}, "mean_difference": 1.26, "mean_absolute_difference_as_percent_of_the_mean_size": 41.5, "mean_absolute_difference_in_changes_between_members_as_percent_of_their_mean_size": 72.5}}}]}